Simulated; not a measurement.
{"formula": "CaPdO3", "space_group": "Cmcm", "property": "relaxed structure and formation energy", "method": {"name": "r²SCAN", "program": "dft", "known_error": "On oxides and halides in our tests, it missed measured formation enthalpies by 0.07 eV per atom and volumes by 1% on average. Its competing phases and elements may have used any of our builds. Put on one zero, their energies agreed within 0.13 meV per atom in nine of ten, but about one magnetic run in fifty ended in another state."}, "notes": ["A learned potential took the relaxation's first steps, and DFT finished it. No distortion of lower symmetry was looked for, except any that an order of spins or orbitals brings, so the crystal may be unstable against one.", "The hull is built from a list of measured and predicted phases of these elements, in the same method. Most of those were relaxed by a learned potential and then loosely by DFT, which in a few left the potential's cell as it was.", "In our tests the cohesive energies of 22 transition metals missed by 0.4 eV per atom on average, and a compound carries its elements' errors in proportion.", "A label such as O1 counts that element's sites, in the structure's order.", "The formation energy is relative to fcc Ca, fcc Pd (ferromagnetic in r²SCAN, unlike the real metal; the moments lower that metal by about 10 meV per Pd atom) and O₂ molecules."], "caution": "Some of these results are doubtful; see the notes after them.", "values": {"formation_energy_eV_per_atom": -1.684, "energy_above_hull_meV_per_atom": 8, "cohesive_energy_eV_per_atom": 4.62, "band_gap_eV": 1.09, "gap_is_direct": false, "least_direct_gap_eV": 1.21, "density_g_per_cm3": 5.76, "volume_Å3_per_atom": 11.21, "magnetic_order": "none", "dimensions_of_bonding": 3, "is_polar": false, "nearest_neighbours_Å": {"Pd–O": 2.0, "Ca–O": 2.28}, "neighbours": {"Ca": "8 O (2 at 2.28, 4 at 2.46 and 2 at 2.48 Å) [1 more O at 3.25 Å]", "Pd": "6 O (2 at 2.00 and 4 at 2.03 Å) [PdO₆ octahedron, angles 81 to 99°]", "O1": "2 Pd at 2.00 Å (135° apart) and 2 Ca at 2.28 Å", "O2": "2 Pd at 2.03 Å (99° apart) and 3 Ca (2 at 2.46 and 1 at 2.48 Å)"}, "shortest_distances_of_other_pairs_Å": {"Ca–Pd": 3.08, "Ca–Ca": 3.1, "Pd–Pd": 3.1}, "lowest_mixture_of_other_formulas": [{"formula": "Ca2Pd3O8", "space_group": "R-3m", "share_of_atoms": 0.65, "formation_energy_eV_per_atom": -1.432, "structure_is_by_analogy": true}, {"formula": "Ca2PdO4", "space_group": "Pbam", "share_of_atoms": 0.35, "formation_energy_eV_per_atom": -2.14, "structure_is_from": "OQMD"}], "energy_above_that_mixture_meV_per_atom": -4}, "structure": {"cell": {"a": 3.096, "b": 9.83, "c": 7.367}, "sites": [["Ca", "4c", 0, 0.2516, 0.25], ["Pd", "4a", 0, 0, 0], ["O", "4c", 0, 0.9215, 0.25], ["O", "8f", 0, 0.3705, 0.5473]], "relaxed_in": "r²SCAN", "before_relaxation": {"source": "a calculated one from the Open Quantum Materials Database", "space_group": "Cmcm", "cell": {"a": 3.12, "b": 9.806, "c": 7.408}, "sites": [["Ca", "4c", 0, 0.2513, 0.25], ["Pd", "4a", 0, 0, 0], ["O", "4c", 0, 0.9193, 0.25], ["O", "8f", 0, 0.3681, 0.5474]]}}, "notes_on_the_results": {"notes": ["Through its 8 O, Ca shares faces with 2 Ca, edges with 4 Ca and 6 Pd, and corners with 4 Pd. Through its 6 O, Pd shares edges with 6 Ca and 2 Pd, and corners with 4 Ca and 2 Pd (Pd–O–Pd 135°).", "The crystal lies 8 meV per atom above another structure of this formula, one built by analogy with a form of CaRhO₃, in space group P2_1/m. That structure has a formation energy of −1.692 eV per atom and 11.3 Å³ per atom, and is listed with 30 atoms in its primitive cell. On its own mesh of k-points, that structure's gap is 0.8 eV in r²SCAN (a full calculation, which looks between those k-points, may find it up to 1 eV narrower, or closed).", "The relaxed crystal is itself among the listed phases, one built by analogy with a form of CaPtO₃.", "No moments survive from a start with parallel spins.", "The band gap is indirect, from a point near k = (0, 0.53, 0) to a point near k = (0.33, 1, 0.25). The least direct gap lies at the zone-boundary point k = (0, 1, 0). Here k is in the reciprocal axes of the conventional cell.", "In our tests on compounds of Rh, Ir, Pd, Pt or Au with oxygen or a halogen, so narrow a gap in r²SCAN was typically 45 to 65% narrower than HSE06's, which may itself be too wide."]}, "run_times": {"relaxation_and_ground_state": ["The learned potential PET-MAD, first guess at the structure, which DFT may not use (10 atoms): 11 s on 4 vCPUs (Intel Xeon).", "r²SCAN single point, 2 runs (10 atoms): 12 s (96 k-points, spin-polarised) and 15 s (400 k-points) on 4 vCPUs (Intel Xeon).", "r²SCAN relaxation (10 atoms, 96 k-points, 6 steps): 18 s on 4 vCPUs (Intel Xeon).", "r²SCAN single point with band energies, 2 runs (10 atoms, 96 k-points): 13 s (bands at 101 k-points) and 16 s (bands at 21 k-points) on 4 vCPUs (Intel Xeon).", "Together these used 5.7 vCPU-minutes."]}}